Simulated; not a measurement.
{"formula": "Y2Pd4ZnAl3", "space_group": "P-4m2", "property": "orbital make-up of the electronic states", "method": {"name": "r²SCAN, with Löwdin's projections of the states", "program": "our DFT code", "known_error": "In our tests on 61 crystals, our DFT code and VASP agreed within 0.05 eV on a centre and 1 point on a share nine times in ten, but another choice of orbitals often changes a share by 10 to 60% of itself, and typically moves a centre by 0.1 eV, or by 0.3 for an early metal's d and 0.7 for a metal's p."}, "notes": ["Our DFT code projects the states on free atoms' orbitals, made orthogonal by Löwdin's method, and our own script averages over energy, so counts and shares are approximate.", "A shell's centre is the mean energy of the middle 80% of its filled states, over all its element's atoms, and its marks are the means around their 10% and 90% points. Its count includes its share of the bonds, so a formally empty shell has one too.", "In our tests against measurement (in arXiv:1505.05245 and arXiv:2007.11150), r²SCAN put the d states of Zn and Cd 1.6 to 3.2 eV too high.", "Energies are from the Fermi level, and states are counted down to −12 eV, or −17 for Y 4d, Zn 3d and Al 3p. A shell may have gaps between its marks, so its centre is a mean and needn't be a level. Weight in a distant band can pull a mark far out, and the centre too.", "Densities of states are of both spins, and are converged to about 5%, except beside narrow peaks and in dips. Those at the Fermi level are averaged over about 0.1 eV, so beside a steep edge they take in its tail.", "The rest of the states lies in shells that aren't named, such as most elements' outer s, or in no orbital, as between the atoms. Most metals' empty p shells aren't projected on, so their neighbours' counts and shares take in part of that weight.", "The d shell of Y is wide enough to take in part of the neighbours' states, so its weight in the filled states and at the Fermi level can be too high."], "values": {"filled_shells": {"Y 4d": {"electrons_per_atom": 1.9, "centre_eV": -2.33, "lower_mark_eV": -5.9, "upper_mark_eV": -0.2}, "Pd 4d": {"electrons_per_atom": 9.4, "centre_eV": -3.75, "lower_mark_eV": -5.1, "upper_mark_eV": -2.5}, "Zn 3d": {"electrons_per_atom": 10.0, "centre_eV": -7.36, "lower_mark_eV": -7.5, "upper_mark_eV": -6.8}, "Al 3p": {"electrons_per_atom": 2.3, "centre_eV": -2.87, "lower_mark_eV": -5.7, "upper_mark_eV": -0.4}}, "states_at_the_fermi_level_per_eV_per_atom": 0.64, "mean_states_per_eV_per_atom_in_ranges_from_the_fermi_level": {"−1.5 to 0 eV": 0.43, "−0.3 to 0 eV": 0.65, "0 to 0.3 eV": 0.7, "0 to 1.5 eV": 0.5}, "shares_at_the_fermi_level_percent": {"Y 4d": 33, "Al 3p": 32, "Pd 4d": 18, "the rest": 17}, "states_at_the_fermi_level_per_eV_per_atom_of_its_element": {"Y 4d": 1.06, "Pd 4d": 0.28, "Zn 3d": 0.013, "Al 3p": 0.68}}, "structure": {"cell": {"a": 4.212, "c": 10.334}, "sites": [["Y", "2g", 0, 0.5, 0.25], ["Pd", "1a", 0, 0, 0], ["Pd", "1b", 0.5, 0.5, 0], ["Pd", "2g", 0, 0.5, 0.6371], ["Zn", "1c", 0.5, 0.5, 0.5], ["Al", "1d", 0, 0, 0.5], ["Al", "2g", 0, 0.5, 0.8737]], "relaxed_in": "r²SCAN", "starting_structure": "a calculated one from the Alexandria database"}, "ground_state": {"method": "r²SCAN", "program": "our DFT code", "energy_above_hull_meV_per_atom": 54, "magnetic_order": "none"}, "notes_on_the_results": {"notes": ["Within 1.5 eV of the Fermi level the density of states, per eV and atom and averaged over about 0.1 eV, is highest (0.73) at +0.25 eV. It stays above half of that from −0.97 to +0.97 eV. Within 1.5 eV of the Fermi level it is lowest (0.29) at −1.35 eV."]}, "run_times": {"this_property": ["Our DFT code, r²SCAN single point with density of states (10 atoms, 324 k-points, 1,792-point k-mesh for the density of states): 28 s on 16 vCPUs (AMD EPYC)."]}}